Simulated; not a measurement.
{"formula": "FeIr3", "space_group": "Imm2", "property": "Mössbauer parameters", "of": {"nucleus": "193Ir"}, "method": {"name": "r²SCAN", "program": "dft", "known_error": "These runs use the DFT code's usual PAW data, as the ground state did."}, "notes": ["The hyperfine field rests on the calculated magnetic order, leaves out its orbital and dipolar parts, which can be as large, and isn't given as a value. It has hardly been tested at this nucleus, and may be several times off.", "Spin–orbit coupling is left out, which can move the gradients at and beside Ir. In our tests it moved some heavy elements' by next to nothing, and Bi's in Bi₂Se₃ by over half.", "The gradients are those of the magnetic state, whose order, uneven filling of the orbitals or slight distortion can give a site a gradient or an asymmetry that the structure's symmetry forbids.", "The line was fitted to shifts from −2.26 to +0.26 mm/s, so one outside that range may be further off.", "The remaining notes are on the crystal's structure and ground state.", "r²SCAN puts the magnetic metals Cr, Fe and Co too low in energy beside many of their compounds, so one that has been made can seem unstable, most of all where that element is among its competing phases.", "A non-collinear magnetic order, of which none was calculated, may be lower.", "r²SCAN can give a metal moments that are too large, or that the real one lacks, and can choose the wrong order."], "caution": "Some of these results are doubtful; see the notes after them.", "structure": {"cell": {"a": 2.718, "b": 8.65, "c": 4.703}, "sites": [["Fe", "2a", 0, 0, 0], ["Ir", "2b", 0, 0.5, 0.0025], ["Ir", "4d", 0, 0.2494, 0.6763]], "relaxed_in": "r²SCAN", "starting_structure": "a calculated one from the Alexandria database"}, "values": {"sites": {"Ir1": {"isomer_shift_mm_per_s": 0.35, "quadrupole_splitting_mm_per_s": 0.27, "Vzz_1e21_V_per_m2": 1.67, "asymmetry": 0.49, "Vzz_axis": "along a (towards a neighbouring Ir)", "contact_hyperfine_field_T": null}, "Ir2": {"isomer_shift_mm_per_s": 0.31, "quadrupole_splitting_mm_per_s": -0.43, "Vzz_1e21_V_per_m2": -2.61, "asymmetry": 0.67, "Vzz_axis": "at 68° to its shortest bond (to Fe)", "contact_hyperfine_field_T": null}}, "mean_isomer_shift_mm_per_s": 0.32}, "ground_state": {"method": "r²SCAN", "program": "dft", "energy_above_hull_meV_per_atom": 1, "magnetic_order": "antiferromagnetic"}, "notes_on_the_results": {"notes": ["The parameters are for atoms at rest. Velocities are for the γ ray of 73 keV. The splitting has the sign of eQVzz, for the ground level's tabulated quadrupole moment Q of +751 mb (Stone, IAEA, INDC(NDS)-0833, 2021). A site's number counts its element's sites in the structure's order.", "At Ir1, a coarser mesh of k-points changes the quadrupole splitting by 0.01 mm/s.", "At Ir1 the calculation gives a contact hyperfine field of size 23.6 T.", "At Ir2, a coarser mesh of k-points changes the quadrupole splitting by 0.04 mm/s.", "At Ir2 the calculation gives a contact hyperfine field of size 22.1 T.", "By Löwdin's projections in the DFT code, Ir1's d orbitals hold 7.95 electrons, and dxy + dx²−y² − (dxz + dyz)/2 − dz² is +0.05, with z along the axis of Vzz; Ir2's d orbitals hold 7.93 electrons, and dxy + dx²−y² − (dxz + dyz)/2 − dz² is +0.06, with z along the axis of Vzz. These counts move charge from anions to cations, so they compare only between sites with like neighbours, and to about 0.03 electron. A positive imbalance makes Vzz more positive, but uneven p orbitals, which aren't counted, often outweigh it.", "The isomer shift is against Ir metal, from the density at the nucleus by a straight line that is fitted to the measured shifts of 7 sites. So few sites make the known error itself unsure, and five of them are complex ions, which we calculated in salts of our own choice."]}, "run_times": {"this_property": ["r²SCAN single point with electric field gradients (8 atoms, 3,528 k-points, spin-polarised): 73 s on 16 vCPUs (Intel Xeon).", "r²SCAN single point with electric field gradients on a coarser k-mesh as a check (8 atoms, 1,716 k-points, spin-polarised): 69 s on 16 vCPUs (Intel Xeon).", "r²SCAN single point (8 atoms, 1,920 k-points, spin-polarised): 79 s on 16 vCPUs (AMD EPYC).", "Together these used 59 vCPU-minutes."]}}